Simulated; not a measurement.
{"formula": "La3PdAl3Ge2", "space_group": "P-62m", "property": "surface energy and work function", "of": {"face": "(0 0 0 1)", "terminations": ["La3Pd, with Al3Ge2 at 2.22 Å beneath it as cut", "Al3Ge2, with La3Pd at 2.22 Å beneath it as cut"]}, "method": {"name": "r²SCAN on a slab", "program": "dft", "known_error": "In our r²SCAN tests, work functions were 0.2 eV too low on average and up to 0.7 (37 faces of 16 crystals), and five elements' mean surface energies within 21% of measurement; compounds' are untested."}, "notes": ["The surface stress is rough: in our test on one face of a metal, it went from 0.8 to 1.9 N/m with the mesh and the thickness.", "The cut breaks 19.4 La–Al (3.43 to 3.48 Å), 12.9 La–Ge (3.13 Å) and 6.5 Pd–Al (2.75 Å) bonds per nm², for the two new faces together.", "The slab's two sides differ, so its energy and stress are their means, and any pair of numbers is in the order of the terminations.", "The slab is bare and stoichiometric. A learned potential (PET-OMat) chose its cut and starting positions, from which r²SCAN relaxed it, with its middle held. A reconstruction may have been missed, and no other thickness was tried."], "values": {"mean_surface_energy_J_per_m2": 1.53, "work_function_eV": [2.97, 4.82], "mean_tensile_surface_stress_averaged_over_directions_N_per_m": 2.0, "outer_atoms_move_out_from_slab_middle_A": [{"La": 0.03, "Pd": -0.37}, {"Al": -0.05, "Ge": 0.0}]}, "structure": {"cell": {"a": 7.316, "c": 4.437}, "sites": [["La", "3f", 0.4126, 0, 0], ["Pd", "1a", 0, 0, 0], ["Al", "3g", 0.7788, 0, 0.5], ["Ge", "2d", "1/3", "2/3", 0.5]], "relaxed_in": "r²SCAN", "starting_structure": "a calculated one from the Alexandria database", "slab": {"atoms": 27, "thickness_A": 13.3, "surface_cell": {"a": 7.32, "b": 7.32, "gamma": 120.0}}}, "ground_state": {"method": "r²SCAN", "program": "dft", "energy_above_hull_meV_per_atom": 51, "magnetic_order": "none"}, "run_times": {"this_property": ["The learned potential PET-OMat, first guess at the structure, which DFT may not use (9 atoms): 9 s on 4 vCPUs (Intel Xeon).", "The learned potential PET-OMat, screening and relaxations of candidate slabs, 3 runs (at most 112 atoms): from 24 s (1 face) to 3.2 min (11 faces) on 16 vCPUs (AMD EPYC), summing to 4.8 min.", "r²SCAN relaxation in a fixed cell, 4 runs (cell with vacuum): from 23 s (27 atoms, 25 k-points, 5 steps) to 89 s (54 atoms, 15 k-points, 7 steps) on 16 vCPUs, summing to 3.0 min.", "r²SCAN single point, 5 runs: from 16 s (27 atoms, 64 k-points, cell with vacuum) to 77 s (54 atoms, 35 k-points, cell with vacuum) on 16 vCPUs (AMD EPYC), summing to 3.6 min.", "r²SCAN single point, 3 runs (9 atoms): from 45 s (960 k-points) to 2.4 min (1,144 k-points) on 4 vCPUs (Intel Xeon), summing to 5.4 min.", "Together these used 3.4 vCPU-hours.", "These runs were for 4 cuts of its faces together."]}}